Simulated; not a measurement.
{"formula": "Ac2FeIrO8", "space_group": "P-1", "property": "refractive index and optical absorption", "method": {"name": "r²SCAN+U by independent particles, moved to HSE06's gap, without excitons, local fields, phonons or spin–orbit coupling", "program": "dft", "known_error": "We have no test on magnets, and in our tests on 54 other crystals with direct gaps over 1.2 eV, it missed the refractive index measured below the gap by 3% on average."}, "notes": ["Spin–orbit coupling, which is left out, may change the gap and this spectrum.", "The onsets share the error of HSE06's gap. In our tests on 44 magnetic insulators of 3d metals, HSE06 missed the measured gap, mostly an edge of absorption, by 0.7 eV on average, and was usually too wide.", "The remaining notes are on the crystal's structure and ground state.", "The magnetic orders were compared without spin–orbit coupling, which is strong on Ir, and can change which is lowest.", "r²SCAN+U can choose the wrong magnetic order, or give one to a crystal that really has none."], "caution": "Some of these results are doubtful; see the notes after them.", "values": {"refractive_index_at_long_wavelengths": 2.84, "electronic_permittivity": 8.07, "refractive_index_at_589_nm": 3.08, "refractive_index_at_589_nm_by_polarisation": {"at 17° from a": 1.93, "nearly perpendicular to the ac plane": 2.87, "at 16° from c": 4.09}, "birefringence_at_long_wavelengths": 0.5, "birefringence_at_589_nm": 2.154, "abbe_number": null, "onset_of_direct_absorption_at_1_per_μm_eV": 1.42, "onset_above_band_gap_eV": 0.11, "onset_of_direct_absorption_at_10_per_μm_eV": 1.64, "direct_absorption_at_589_nm_per_μm": 17, "efficiency_of_an_ideal_solar_cell_0.5_μm_thick_by_direct_absorption_percent": 29.9}, "structure": {"cell": {"a": 4.338, "b": 5.538, "c": 6.912, "alpha": 93.1, "beta": 89.93, "gamma": 94.95}, "sites": [["Fe", "1a", 0, 0, 0], ["Ac", "2i", 0.2858, 0.5196, 0.7399], ["Ir", "1b", 0, 0, 0.5], ["O", "2i", 0.1817, 0.3017, 0.0461], ["O", "2i", 0.2243, 0.7656, 0.362], ["O", "2i", 0.2084, 0.982, 0.7589], ["O", "2i", 0.2663, 0.272, 0.432]], "relaxed_in": "r²SCAN+U (U = 2.5 eV on Fe)", "starting_structure": "a calculated one from the Alexandria database"}, "ground_state": {"method": "r²SCAN+U", "program": "dft", "energy_above_hull_meV_per_atom": 173, "magnetic_order": "antiferromagnetic"}, "notes_on_the_results": {"notes": ["Every transition is moved up by 1.04 eV, which makes the least direct gap 1.40 eV, as in HSE06. The band gap in HSE06 is 1.32 eV, and without phonons nothing is absorbed between the two.", "The transition across r²SCAN+U's least direct gap is weak: its Kane energy 2|p|²/m is 0.02 eV, as a mean over polarisations. No transition at that point up to 3.0 eV higher has a mean Kane energy of 1 eV.", "The polarisations' onsets lie close together: their spread, from where one reaches 1 per μm to where all do, is 0.07 eV.", "Up to 8 eV, the mean ε₂, smoothed by 0.1 eV, has peaks of 7.1 at 2.4 eV and 7.2 at 3.2 eV.", "Light of 589 nm lies above the direct gap, so the index there is the real part of a complex one, which we haven't tested and which can change fast with the wavelength. The mean index doesn't rise from 656 nm to 486, where it is 3.16 and 2.85, so it has no Abbe number.", "Sunlight (AM1.5G) offers 35.5 mA/cm² above the band gap of 1.32 eV, of which a film 500 nm thick on a mirror, with no reflection at its front, absorbs 32.0 by direct transitions. With only the radiative loss of a perfect absorber with that gap, a film's efficiency would be 29.9%. That is as uncertain as the absorption near the edge.", "The shift exceeds the gap that it corrects, so the strength of the absorption near the edge is uncertain. Where that absorption is strong, the index is uncertain too, even at long wavelengths. In a magnet one shift for all transitions is crude, and those within an ion's own shell, which colour many such crystals, are missing. If p, d or f levels of Ir form a band edge, spin–orbit coupling mixes them, which can brighten a weak or forbidden transition, though not one that parity forbids.", "HSE06 can hold up moments and open a false gap in a compound of a 4d or 5d metal that is really a metal, as many ruthenates and molybdates are.", "The remaining notes are on the crystal's structure and ground state.", "Started from a learned potential's guess instead, DFT relaxes the crystal into another form, with space group P-1 and 14.00 Å³ per atom, which is 31 meV per atom lower, and which the energy above the hull doesn't count.", "The crystal has moments on Ir, which has no U, and in our tests on such compounds so narrow a gap in r²SCAN+U was typically a seventh of HSE06's."]}, "run_times": {"this_property": ["HSE06 single point with band energies (24 atoms, 12 k-points, bands at 8 k-points, spin-polarised): 1.7 min on 32 vCPUs (Intel Xeon).", "r²SCAN+U single point with independent-particle optics, 2 runs (24 atoms, 280 k-points, spin-polarised): 7.2 min (1 k-point for the optics, 96 empty bands) and 2.7 h (140 empty bands, k·p interpolation between the k-points) on 16 vCPUs (Intel Xeon).", "Together these used 46 vCPU-hours."]}}